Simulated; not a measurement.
{"formula": "BiScTe3", "space_group": "R3m", "property": "lattice thermal conductivity", "of": {"temperature_K": 600}, "method": {"name": "the phonons' Boltzmann equation with three-phonon, four-phonon and isotope scattering, and wave-like tunnelling between branches, on forces from r²SCAN+rVV10", "program": "The DFT code, phono3py 4.13 and FourPhonon 1.3, with our own scripts for the force constants", "known_error": "In our test of r²SCAN+rVV10 near 300 K on 14 crystals of layers or chains, and none of molecules, it was typically a factor of 1.4 from the measured value, and mostly too high."}, "notes": ["The crystal is taken as perfectly ordered, and any mixing of its elements on one kind of site, as in a solid solution, would usually lower the conductivity, and greatly if their masses differ widely.", "The conductivity is a mean over directions, for the perfect lattice as it is at 0 K, whether or not that survives to this temperature.", "The force constants were fitted to the forces in 166 randomly displaced supercells, with Born charges found by perturbation theory with r²SCAN.", "Across weak bonds the value is the least sure: in three layered crystals, other random supercells moved it by 11 to 24%, and the ratio of the best direction to the worst by up to 37%.", "The strongest bonds set the cubic forces' share, which says little of a loosely held atom.", "The carriers' medians are weighted by the heat that each mode carries, and that of the free path needn't be the product of the other two. These medians follow whichever modes still carry the heat, so more scattering can raise them.", "The carriers' speed along a direction is only its part that way, and the figures that name no direction are of the mean.", "Branches are counted from the lowest at each wavevector.", "The phonons' mesh has 2,601 wavevectors, and a listed mode's share of the heat is that of all its equivalent wavevectors together. The modes nearest Γ also stand for the longer waves that the mesh misses, so their shares, and those of the lowest frequencies, depend on the mesh.", "Tunnelling between branches is in the conductivity, and is left out of the shares of the heat and of the medians.", "The grains' walls are taken to scatter every phonon. The values by axis within one grain have the bulk crystal's tunnelling.", "An element's sites are numbered in the order in which the structure lists them.", "Wavevectors q are in the reciprocal axes of the conventional cell.", "The vibrations are calculated without spin–orbit coupling, which can shift them with such heavy atoms.", "The remaining notes are on the crystal's structure and ground state.", "Without spin–orbit coupling, the gap in r²SCAN+rVV10 of a compound of Pb, Bi or Po can be far wider than the real one, as it is in PbTe and Bi₂Te₃.", "With spin–orbit coupling a gap in r²SCAN+rVV10 is usually too narrow, so it needn't be nearer the real one than the gap without."], "caution": "Some of these results are doubtful; see the notes after them.", "values": {"conductivity_W_per_m_K": 1.1, "conductivity_by_axis_W_per_m_K": {"a": 1.5, "b": 1.5, "c": 0.49}, "isotopically_pure_conductivity_W_per_m_K": 1.1, "conductivity_in_100_nm_grains_W_per_m_K": 0.86, "conductivity_by_axis_within_one_100_nm_grain_W_per_m_K": {"a": 1.2, "b": 1.2, "c": 0.27}, "frequency_below_which_heat_is_carried_in_100_nm_grains_cm-1": {"50%": 36, "90%": 75}, "percent_of_heat_by_the_lowest_three_branches_in_100_nm_grains": 74, "lattice_thermal_diffusivity_mm2_per_s": 0.89, "isochoric_heat_capacity_MJ_per_m3_K": 1.27, "heat_carriers": {"median_free_path_nm": 19, "median_speed_km_per_s": 1.5, "median_lifetime_ps": 11, "percent_of_heat_capacity_that_carries_half_the_heat": 1.1}, "heat_carriers_along_the_best_direction": {"median_speed_km_per_s": 1.1, "median_lifetime_ps": 9.1, "percent_of_heat_capacity_that_carries_half_the_heat": 1.2}, "heat_carriers_along_the_worst_direction": {"median_speed_km_per_s": 1.1, "median_lifetime_ps": 41, "percent_of_heat_capacity_that_carries_half_the_heat": 0.07}, "frequency_below_which_heat_is_carried_cm-1": {"50%": 30, "90%": 72}, "percent_of_heat_by_frequency_cm-1": {"0 to 10": 7, "10 to 20": 25, "20 to 30": 18, "30 to 40": 15, "40 to 50": 11, "50 to 60": 7, "60 to 70": 7, "70 to 80": 5, "80 to 90": 1, "over 90": 4}, "percent_of_heat_by_branch": {"1": 26, "2": 24, "3": 30, "4": 5, "5": 5, "6": 5, "7 to 15": 5}, "modes_that_carry_the_most_heat": [{"branch": 1, "at": "q = (0, 1/17, 1/3)", "equivalent_wavevectors": 6, "frequency_cm-1": 10, "speed_km_per_s": 1.5, "lifetime_ps": 150, "percent_of_heat": 3.2}, {"branch": 3, "at": "q = (1/17, 0, 0)", "equivalent_wavevectors": 6, "frequency_cm-1": 18, "speed_km_per_s": 3.3, "lifetime_ps": 24, "percent_of_heat": 3.1}, {"branch": 3, "at": "q = (1/17, 0, 1/3)", "equivalent_wavevectors": 6, "frequency_cm-1": 18, "speed_km_per_s": 2.8, "lifetime_ps": 40, "percent_of_heat": 3.0}, {"branch": 3, "at": "q = (0, 0, 1/3)", "equivalent_wavevectors": 2, "frequency_cm-1": 10, "speed_km_per_s": 2.7, "lifetime_ps": 150, "percent_of_heat": 2.9}, {"branch": 1, "at": "q = (1/17, 0, 0)", "equivalent_wavevectors": 6, "frequency_cm-1": 9, "speed_km_per_s": 1.8, "lifetime_ps": 69, "percent_of_heat": 2.7}, {"branch": 2, "at": "q = (0, 1/17, 1/3)", "equivalent_wavevectors": 6, "frequency_cm-1": 10, "speed_km_per_s": 1.6, "lifetime_ps": 91, "percent_of_heat": 2.4}, {"branch": 2, "at": "q = (1/17, 0, 0)", "equivalent_wavevectors": 6, "frequency_cm-1": 11, "speed_km_per_s": 2.0, "lifetime_ps": 38, "percent_of_heat": 1.8}, {"branch": 3, "at": "q = (0, 1/17, 1/3)", "equivalent_wavevectors": 6, "frequency_cm-1": 21, "speed_km_per_s": 3.0, "lifetime_ps": 18, "percent_of_heat": 1.6}], "heat_capacity_weighted_anharmonic_linewidth_percent_of_frequency": 4.3, "cubic_forces_at_classical_thermal_displacements_percent_of_harmonic": 29, "four_phonon_percent_of_heat_carrying_phonons_scattering": 13, "tunnelling_percent_of_conductivity": 7}, "structure": {"cell": {"a": 4.248, "c": 30.965}, "sites": [["Bi", "3a", 0, 0, 0], ["Sc", "3a", 0, 0, 0.2038], ["Te", "3a", 0, 0, 0.3895], ["Te", "3a", 0, 0, 0.5946], ["Te", "3a", 0, 0, 0.8221]], "relaxed_in": "r²SCAN+rVV10", "starting_structure": "a calculated one, made by putting other elements into a structure from the Materials Project or the Crystallography Open Database and relaxing it with the learned potential PET-OMat"}, "ground_state": {"method": "r²SCAN+rVV10", "program": "dft", "energy_above_hull_meV_per_atom": 23, "magnetic_order": "none"}, "notes_on_the_results": {"notes": ["The conductivity would be 18% higher without four-phonon scattering, and 4% lower in the relaxation-time approximation.", "Our own correction for the longest sound waves, which phono3py's mesh samples poorly, gives 9% of the conductivity.", "Tunnelling isn't calculated again for the mean values without four-phonon scattering, with one isotope of each element and in grains, but is held at 0.08 W/(m K).", "By the fitted force constants, the lowest optical mode at Γ is 41 cm⁻¹, moving the atoms mostly perpendicular to c, with 54% of its kinetic energy on Te (33% on Te3 and 12% on Te2) and 38% on Bi; and the lowest mode of the waves that double the cell, at q = (0, 0, 3/2), is 17 cm⁻¹, moving the atoms mostly perpendicular to c, with 50% of its kinetic energy on Te (22% on Te1 and 16% on Te2) and 45% on Bi. Under 40 cm⁻¹ the fit can be off by tens of cm⁻¹, and can hide a weak instability.", "At 600 K its phonons are strongly damped. Heat then also shifts their frequencies, which is left out, and can change the value by a third or more.", "A separate calculation of its harmonic spectrum, by frozen waves, found no imaginary mode at its own wavevectors."]}, "run_times": {"this_property": ["Drawing of randomly displaced supercells: 1 s on 4 vCPUs (AMD EPYC).", "r²SCAN+rVV10 single point, 94 runs: from 10 s (30 atoms, 8 k-points) to 39 s (30 atoms, 2×2×2 k-mesh) on 16 vCPUs, summing to 21 min.", "r²SCAN+rVV10 single point, 76 runs: from 15 s (20 atoms, 2×2×2 k-mesh) to 35 s (25 atoms, 8 k-points) on 4 vCPUs (AMD EPYC), summing to 32 min.", "r²SCAN DFPT permittivity and Born charges with their ground state (5 atoms, 169 k-points, further k-points of its own for the field's response): 39 s on 16 vCPUs (AMD EPYC).", "phono3py and FourPhonon, phonon Boltzmann transport with three-phonon scattering and randomly sampled four-phonon processes, after a fit of force constants to given forces (5 atoms, 2,601 three-phonon q-points): 3.6 min on 16 vCPUs (AMD EPYC).", "Together these used 8.9 vCPU-hours."]}}